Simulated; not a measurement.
{"formula": "Ag2WO4", "space_group": "Fd-3m", "property": "the band gap in LAK, TASK, mTASK or HLE17, semilocal stand-ins for a hybrid", "method": {"name": "a meta-GGA made for gaps, starting from the crystal as relaxed in r²SCAN", "program": "VASP 6.6.1", "settings": {"functional": "LAK"}, "run_in": "LAK", "in_general": "Each meta-GGA is self-consistent on the ground state's structure and magnetic order, without spin–orbit coupling. Against measured gaps, our mean signed errors for s–p semiconductors and for insulators over 4.5 eV were: TASK +0.1 and −0.5 eV, mTASK +0.4 and +0.5, LAK −0.2 and −2.4, HLE17 −0.3 and −1.7, and r²SCAN −0.6 and −2.5. All were low for oxides with empty d shells, and TASK averaged −0.7 in oxides and fluorides. VASP gives the levels, and our own scripts find the band edges. Any check in GPAW calls Libxc through a wrapper of our own for LAK and HLE17, and makes some of its PAW files afresh."}, "structure": {"origin_choice": 2, "cell": {"a": 9.345}, "sites": [["Ag", "16c", 0, 0, 0], ["W", "8b", 0.375, 0.375, 0.375], ["O", "32e", 0.2646, 0.2646, 0.2646]], "relaxed_in": "r²SCAN", "starting_structure": "a calculated one from the Open Quantum Materials Database"}, "values": {"band_gap_in_LAK_in_eV": 2.29, "excess_of_the_least_direct_gap_over_the_band_gap_in_LAK_in_eV": 0}, "notes_on_the_results": {"notes": ["Band gap in LAK, by VASP, on the structure that r²SCAN gave: 2.29 eV, direct, at Γ.", "Band gap in r²SCAN itself, by our DFT code in the ground state: 2.11 eV, direct, at Γ."]}, "run_times": {"this_calculation": ["VASP, LAK ground state and band-edge search (14 atoms, 4×4×4 k-mesh): 3.3 min on 16 vCPUs (Intel Xeon)."]}}